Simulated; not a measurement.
{"series": "Dopants on 2.78% of the N sites of GaN (1.2×10²¹ cm⁻³)", "what_changes": "the dopant", "about": "These values are gathered from the members' own records, and the series may have further members that aren't given here. A pair of members is compared in the methods that have both. The methods disagree on it if two put it in opposite orders, each by more than any stated margin, and it's otherwise too close to tell if one is within that margin. Signs are counted likewise. A percentage is null where the mean size is within the margin. Agreement between methods doesn't show that they're right.", "quantities": [{"quantity": "free electrons for each dopant, with holes negative", "methods_and_checks": ["Plane-wave PAW calculations in VASP 6.6.1 (our patched build) of ordered supercells with the undoped lattice, on r²SCAN's structures (with rVV10 in a layered host), with no spin–orbit coupling. Our own script unfolds their bands onto the host's."], "agreement": {"margin": 0.15, "all methods": {"on_each_pair's_order": {"agree": 44, "disagree": 0, "too_close_to_tell": 34}}, "r²SCAN against HSE06": {"on_each_pair's_order": {"agree": 44, "disagree": 0, "too_close_to_tell": 34}, "mean_difference": 0.0, "mean_absolute_difference_as_percent_of_the_mean_size": 0.0}, "TASK against HSE06": {"on_each_pair's_order": {"agree": 44, "disagree": 0, "too_close_to_tell": 34}, "mean_difference": 0.0, "mean_absolute_difference_as_percent_of_the_mean_size": 0.0}, "LAK against HSE06": {"on_each_pair's_order": {"agree": 44, "disagree": 0, "too_close_to_tell": 34}, "mean_difference": 0.0, "mean_absolute_difference_as_percent_of_the_mean_size": 0.0}}}, {"quantity": "the change in the gap between the host's band edges, at the undoped lattice, in eV", "methods_and_checks": ["Plane-wave PAW calculations in VASP 6.6.1 (our patched build) of ordered supercells with the undoped lattice, on r²SCAN's structures (with rVV10 in a layered host), with no spin–orbit coupling. Our own script unfolds their bands onto the host's. None of these functionals has the carriers' dynamical screening, which narrows a real doped crystal's gap, and only the hybrid has part of their exchange. The gap's narrowing by carriers missed our check: for Si in β-Ga₂O₃ and Zn in GaAs, HSE06 gave only about 12% of that inferred from measurements, and the meta-GGAs about 5%. For 11 isovalent dopants in tetrahedral hosts and In₂O₃, HSE06's change of gap, with the lattice free, always had the measured sign, and a median error of 0.02 eV, or 18% (15 to 34% in the meta-GGAs). It missed our check on the differences between one host's dopants. The array's shape matters. For 147 dopants in two shapes of cell, scaled to one concentration, r²SCAN's change of gap differed by a median of 0.012 eV (28% of it), and for one in ten by over 0.04 eV, or more than its own size. The edges are the host's own, at Γ and at Γ, and each is the mean of any states that the dopant splits, at one k-point of the cell. Its own states, a split-off one or another valley may lie further into the gap."], "agreement": {"margin": 0.01, "all methods": {"on_each_pair's_order": {"agree": 27, "disagree": 0, "too_close_to_tell": 1}}, "r²SCAN against HSE06": {"on_each_pair's_order": {"agree": 20, "disagree": 0, "too_close_to_tell": 1}, "mean_difference": 0.0737, "mean_absolute_difference_as_percent_of_the_mean_size": 43.0}, "TASK against HSE06": {"on_each_pair's_order": {"agree": 21, "disagree": 0}, "mean_difference": 0.0484, "mean_absolute_difference_as_percent_of_the_mean_size": 33.9}, "LAK against HSE06": {"on_each_pair's_order": {"agree": 20, "disagree": 0, "too_close_to_tell": 1}, "mean_difference": 0.0667, "mean_absolute_difference_as_percent_of_the_mean_size": 40.4}}}, {"quantity": "the change in the gap once the lattice is free, in eV", "methods_and_checks": ["Plane-wave PAW calculations in VASP 6.6.1 (our patched build) of ordered supercells with the undoped lattice, on r²SCAN's structures (with rVV10 in a layered host), with no spin–orbit coupling. Our own script unfolds their bands onto the host's. None of these functionals has the carriers' dynamical screening, which narrows a real doped crystal's gap, and only the hybrid has part of their exchange. The gap's narrowing by carriers missed our check: for Si in β-Ga₂O₃ and Zn in GaAs, HSE06 gave only about 12% of that inferred from measurements, and the meta-GGAs about 5%. For 11 isovalent dopants in tetrahedral hosts and In₂O₃, HSE06's change of gap, with the lattice free, always had the measured sign, and a median error of 0.02 eV, or 18% (15 to 34% in the meta-GGAs). It missed our check on the differences between one host's dopants. The array's shape matters. For 147 dopants in two shapes of cell, scaled to one concentration, r²SCAN's change of gap differed by a median of 0.012 eV (28% of it), and for one in ten by over 0.04 eV, or more than its own size. The edges are the host's own, at Γ and at Γ, and each is the mean of any states that the dopant splits, at one k-point of the cell. Its own states, a split-off one or another valley may lie further into the gap. To that is added the undoped host's change of gap, in r²SCAN, under the strain that would free the doped cell."], "agreement": {"margin": 0.01, "all methods": {"on_each_pair's_order": {"agree": 28, "disagree": 0}}, "r²SCAN against HSE06": {"on_each_pair's_order": {"agree": 21, "disagree": 0}, "mean_difference": 0.0739, "mean_absolute_difference_as_percent_of_the_mean_size": 37.1}, "TASK against HSE06": {"on_each_pair's_order": {"agree": 21, "disagree": 0}, "mean_difference": 0.0487, "mean_absolute_difference_as_percent_of_the_mean_size": 29.3}, "LAK against HSE06": {"on_each_pair's_order": {"agree": 21, "disagree": 0}, "mean_difference": 0.0667, "mean_absolute_difference_as_percent_of_the_mean_size": 34.8}}}, {"quantity": "the Fermi level's depth into the conduction band, in eV", "methods_and_checks": ["Plane-wave PAW calculations in VASP 6.6.1 (our patched build) of ordered supercells with the undoped lattice, on r²SCAN's structures (with rVV10 in a layered host), with no spin–orbit coupling. Our own script unfolds their bands onto the host's. The rise of the absorption edge, or of the Fermi level over the valence edge, missed our check: for 10 donors in oxides and GaN, HSE06's was always above the measured one, by a median of 0.24 eV, or 82%, and the meta-GGAs' by 0.23 to 0.29 eV. It had the right order in 39 of the 41 pairs of one lab's samples that differ by over 0.05 eV. Between two shapes of cell, for 120 donors and acceptors in r²SCAN, the dopant's effect on the Fermi level differed by a median of 0.006 eV (2% of its depth), and for one in ten by over 0.04 eV (9%). Its effect on the mass differed by under 4% of the mass for nine in ten."], "agreement": {"margin": 0.03, "all methods": {"on_each_pair's_order": {"agree": 5, "disagree": 0, "too_close_to_tell": 5}}, "r²SCAN against HSE06": {"on_each_pair's_order": {"agree": 5, "disagree": 0, "too_close_to_tell": 5}, "mean_difference": -0.0328, "mean_absolute_difference_as_percent_of_the_mean_size": 2.3}, "TASK against HSE06": {"on_each_pair's_order": {"agree": 6, "disagree": 0, "too_close_to_tell": 4}, "mean_difference": -0.0438, "mean_absolute_difference_as_percent_of_the_mean_size": 3.1}, "LAK against HSE06": {"on_each_pair's_order": {"agree": 5, "disagree": 0, "too_close_to_tell": 5}, "mean_difference": -0.072, "mean_absolute_difference_as_percent_of_the_mean_size": 5.1}}}, {"quantity": "the electrons' optical mass, in free electron masses", "methods_and_checks": ["Plane-wave PAW calculations in VASP 6.6.1 (our patched build) of ordered supercells with the undoped lattice, on r²SCAN's structures (with rVV10 in a layered host), with no spin–orbit coupling. Our own script unfolds their bands onto the host's. The masses missed our check against measured plasma energies: for 10 pairs of host and dopant, HSE06's median error was 32%, and the meta-GGAs' 19 to 34%. In HSE06, Mo in In₂O₃ got no mass, and counts as a miss. P in Ge was within 1%, Sn in In₂O₃ about 10% too light, C in GaAs 45% too heavy, and Nb in SrTiO₃ 65% too light. Two labs' masses for Al in ZnO themselves differ by a factor of 1.8. Between two shapes of cell, for 120 donors and acceptors in r²SCAN, the dopant's effect on the Fermi level differed by a median of 0.006 eV (2% of its depth), and for one in ten by over 0.04 eV (9%). Its effect on the mass differed by under 4% of the mass for nine in ten."], "agreement": {"margin": 0.05, "all methods": {"on_each_pair's_order": {"agree": 4, "disagree": 0, "too_close_to_tell": 6}}, "r²SCAN against HSE06": {"on_each_pair's_order": {"agree": 4, "disagree": 0, "too_close_to_tell": 6}, "mean_difference": 0.0304, "mean_absolute_difference_as_percent_of_the_mean_size": 6.4}, "TASK against HSE06": {"on_each_pair's_order": {"agree": 4, "disagree": 0, "too_close_to_tell": 6}, "mean_difference": 0.0124, "mean_absolute_difference_as_percent_of_the_mean_size": 2.6}, "LAK against HSE06": {"on_each_pair's_order": {"agree": 4, "disagree": 0, "too_close_to_tell": 6}, "mean_difference": 0.0276, "mean_absolute_difference_as_percent_of_the_mean_size": 5.8}}}, {"quantity": "the electrons' optical mass over that of the undoped host's rigid bands with as many, less one, in %", "methods_and_checks": ["Plane-wave PAW calculations in VASP 6.6.1 (our patched build) of ordered supercells with the undoped lattice, on r²SCAN's structures (with rVV10 in a layered host), with no spin–orbit coupling. Our own script unfolds their bands onto the host's. Between two shapes of cell, for 120 donors and acceptors in r²SCAN, the dopant's effect on the Fermi level differed by a median of 0.006 eV (2% of its depth), and for one in ten by over 0.04 eV (9%). Its effect on the mass differed by under 4% of the mass for nine in ten."], "agreement": {"margin": 8.0, "all methods": {"on_each_pair's_order": {"agree": 0, "disagree": 0, "too_close_to_tell": 10}}, "r²SCAN against HSE06": {"on_each_pair's_order": {"agree": 0, "disagree": 0, "too_close_to_tell": 10}, "mean_difference": 2.2, "mean_absolute_difference_as_percent_of_the_mean_size": null}, "TASK against HSE06": {"on_each_pair's_order": {"agree": 0, "disagree": 0, "too_close_to_tell": 10}, "mean_difference": 3.2, "mean_absolute_difference_as_percent_of_the_mean_size": null}, "LAK against HSE06": {"on_each_pair's_order": {"agree": 0, "disagree": 0, "too_close_to_tell": 10}, "mean_difference": 2.6, "mean_absolute_difference_as_percent_of_the_mean_size": null}}}, {"quantity": "the rise of the vertical absorption edge with electrons, at the undoped lattice, in eV", "methods_and_checks": ["Plane-wave PAW calculations in VASP 6.6.1 (our patched build) of ordered supercells with the undoped lattice, on r²SCAN's structures (with rVV10 in a layered host), with no spin–orbit coupling. Our own script unfolds their bands onto the host's. None of these functionals has the carriers' dynamical screening, which narrows a real doped crystal's gap, and only the hybrid has part of their exchange. The rise of the absorption edge, or of the Fermi level over the valence edge, missed our check: for 10 donors in oxides and GaN, HSE06's was always above the measured one, by a median of 0.24 eV, or 82%, and the meta-GGAs' by 0.23 to 0.29 eV. It had the right order in 39 of the 41 pairs of one lab's samples that differ by over 0.05 eV."], "agreement": {"margin": 0.03, "all methods": {"on_each_pair's_order": {"agree": 6, "disagree": 0}}, "r²SCAN against HSE06": {"on_each_pair's_order": {"agree": 6, "disagree": 0}, "mean_difference": 0.0772, "mean_absolute_difference_as_percent_of_the_mean_size": 5.1}, "TASK against HSE06": {"on_each_pair's_order": {"agree": 6, "disagree": 0}, "mean_difference": 0.042, "mean_absolute_difference_as_percent_of_the_mean_size": 2.8}, "LAK against HSE06": {"on_each_pair's_order": {"agree": 6, "disagree": 0}, "mean_difference": 0.0315, "mean_absolute_difference_as_percent_of_the_mean_size": 2.1}}}, {"quantity": "the lattice's mean linear strain over the dopants' density, in Å³", "methods_and_checks": ["r²SCAN in VASP 6.6.1 (our patched build): the stress of an ordered supercell, relaxed at the undoped lattice, over the host's stiffness. Against measured lattices, for 17 dopants in Si, Ge, diamond, GaAs, GaSb and two oxides, the median error in the strain over the dopants' density was 0.25 Å³, or 9%, with every sign right, which passed our check. In those oxides, Nb's in SrTiO₃ was 1% too large, and Sn's in In₂O₃ 37% too small. It has no layered host."]}, {"quantity": "the scattering potential for electrons, in eV Å³", "methods_and_checks": ["Plane-wave PAW calculations in VASP 6.6.1 (our patched build) of ordered supercells with the undoped lattice, on r²SCAN's structures (with rVV10 in a layered host), with no spin–orbit coupling. Our own script unfolds their bands onto the host's. The array folds host states near the conduction edge onto each other, and the dopant's self-consistent potential mixes them. The scattering potential is the root-mean-square matrix element between those that first become nearly level, about 1.21 eV from the edge and 0.61 Å⁻¹ apart, times the cell's volume. Where a second band is nearly level at the same wavevector, the mean includes the element with it too, which may be zero by symmetry. In the Born approximation the rate of scattering between them goes as its square. It isn't a mobility, and says nothing of scattering between other states. It's left out where the dopant mixes them strongly with further levels. It hasn't been checked against measurements."], "agreement": {"margin": 10.0, "all methods": {"on_each_pair's_order": {"agree": 28, "disagree": 0, "too_close_to_tell": 8}}, "r²SCAN against HSE06": {"on_each_pair's_order": {"agree": 30, "disagree": 0, "too_close_to_tell": 6}, "mean_difference": -15.0, "mean_absolute_difference_as_percent_of_the_mean_size": 19.5}, "TASK against HSE06": {"on_each_pair's_order": {"agree": 31, "disagree": 0, "too_close_to_tell": 5}, "mean_difference": -1.33, "mean_absolute_difference_as_percent_of_the_mean_size": 7.5}, "LAK against HSE06": {"on_each_pair's_order": {"agree": 32, "disagree": 0, "too_close_to_tell": 4}, "mean_difference": -10.1, "mean_absolute_difference_as_percent_of_the_mean_size": 13.1}}}, {"quantity": "the gap between the cell's own filled and empty bands, at the undoped lattice, in eV", "methods_and_checks": ["Plane-wave PAW calculations in VASP 6.6.1 (our patched build) of ordered supercells with the undoped lattice, on r²SCAN's structures (with rVV10 in a layered host), with no spin–orbit coupling. Our own script unfolds their bands onto the host's. It's over the k-points that were run, and counts the dopant's own bands. It's negative where they overlap, and isn't given where the carriers are clearly free or a band is partly filled. "], "agreement": {"margin": 0.01, "all methods": {"on_each_pair's_order": {"agree": 10, "disagree": 0}}, "r²SCAN against HSE06": {"on_each_pair's_order": {"agree": 10, "disagree": 0}, "mean_difference": -0.716, "mean_absolute_difference_as_percent_of_the_mean_size": 32.3}, "TASK against HSE06": {"on_each_pair's_order": {"agree": 10, "disagree": 0}, "mean_difference": -0.136, "mean_absolute_difference_as_percent_of_the_mean_size": 6.1}, "LAK against HSE06": {"on_each_pair's_order": {"agree": 10, "disagree": 0}, "mean_difference": -0.38, "mean_absolute_difference_as_percent_of_the_mean_size": 17.1}}}]}